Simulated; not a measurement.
{"formula": "SrTeO3·H2O", "space_group": "P2_1/c", "property": "Seebeck coefficient against doping and temperature", "of": {"carriers": "electrons"}, "method": {"name": "Boltzmann equation at a constant relaxation time, on HSE06's bands with spin–orbit coupling, as our own script fitted them to its levels and r²SCAN's", "program": "The DFT code and BoltzTraP2 26.3.1", "known_error": "In our only tests with gaps over 1 eV in r²SCAN, on three oxides and TiCoSb, whose gaps reach 2.2 eV, it fell short of all 14 measured coefficients, typically by a third."}, "notes": ["BoltzTraP2 interpolated the bands from 119 k-points that symmetry leaves distinct, and misses further points near the edges by about 1 meV.", "Each mass is that of one parabolic band with as many electrons and the same conductivity or Seebeck coefficient.", "The values without an axis are for grains of all orientations side by side. In so low a symmetry the axes are the conductivity's principal ones, which are found anew at each doping and temperature.", "While one sign of carrier conducts, the coefficient depends on how the relaxation time changes with energy, and not on its length. The second set of values has scattering in proportion to the density of states, which in doped crystals missed measurements by more, nearly always falling short, and sometimes had the wrong sign.", "The highest power factor is sought among the dopings of 10¹⁷ to 10²¹ per cm³ that give the coefficient the carriers' own sign, and leave the Fermi level within 0.5 eV of the gap.", "Doping only moves the Fermi level in the static crystal's bands, which is crude at 10²¹ per cm³. Phonon drag and polarons are left out, and whether the crystal can be so doped or so heated isn't calculated.", "The remaining notes are on the crystal's structure and ground state.", "The gap in r²SCAN+rVV10 is typically 20 to 30% too narrow, by our tests."], "values": {"net_doping_per_cm3": [1e+18, 1e+19, 1e+20, 1e+21], "seebeck_coefficient_microvolt_per_K": {"300 K": [-581, -384, -198, -73], "600 K": [-683, -485, -290, -116], "900 K": [-729, -530, -333, -143]}, "seebeck_coefficient_with_scattering_by_density_of_states_microvolt_per_K": {"300 K": [-515, -318, -135, -18], "600 K": [-611, -413, -219, -58], "900 K": [-669, -471, -275, -98]}, "seebeck_coefficient_by_axis_microvolt_per_K": {"best conducting": {"300 K": [-578, -381, -195, -69], "600 K": [-674, -476, -282, -104], "900 K": [-717, -519, -321, -128]}, "second": {"300 K": [-575, -377, -190, -48], "600 K": [-662, -463, -268, -158], "900 K": [-772, -574, -376, -182]}, "third": {"300 K": [-601, -405, -221, -106], "600 K": [-727, -529, -335, -85], "900 K": [-702, -503, -306, -111]}}, "conductivity_over_relaxation_time_1e18_per_ohm_m_s": {"300 K": [0.014, 0.14, 1.4, 10], "600 K": [0.011, 0.11, 1.1, 8.4], "900 K": [0.0085, 0.084, 0.83, 6.9]}, "conductivity_over_relaxation_time_by_axis_1e18_per_ohm_m_s": {"best conducting": {"300 K": [0.02, 0.2, 1.9, 14], "600 K": [0.015, 0.15, 1.4, 11], "900 K": [0.011, 0.11, 1.1, 8.6]}, "second": {"300 K": [0.015, 0.15, 1.4, 8.3], "600 K": [0.01, 0.1, 0.96, 7.8], "900 K": [0.0073, 0.073, 0.73, 7.1]}, "third": {"300 K": [0.0076, 0.076, 0.76, 8.3], "600 K": [0.0077, 0.077, 0.77, 6.4], "900 K": [0.007, 0.069, 0.67, 4.9]}}, "fermi_level_above_the_conduction_band_bottom_eV": {"300 K": [-0.11, -0.05, 0.02, 0.14], "600 K": [-0.29, -0.17, -0.04, 0.12], "900 K": [-0.49, -0.31, -0.13, 0.08]}, "conductivity_mass_in_electron_masses": {"300 K": [2.0, 2.0, 2.1, 2.8], "600 K": [2.6, 2.6, 2.7, 3.3], "900 K": [3.3, 3.3, 3.4, 4.1]}, "seebeck_mass_in_electron_masses": {"300 K": [2.0, 2.0, 2.0, 2.5], "600 K": [2.2, 2.2, 2.2, 2.2], "900 K": [2.1, 2.1, 2.1, 1.9]}, "highest_power_factor_over_relaxation_time_1e10_W_per_m_K2_s": {"300 K": 6.1, "600 K": 13, "900 K": 15}, "doping_at_that_power_factor_per_cm3": {"300 K": 4e+20, "600 K": 5e+20, "900 K": 6e+20}, "seebeck_coefficient_at_that_power_factor_microvolt_per_K": {"300 K": -109, "600 K": -165, "900 K": -186}, "gap_of_these_bands_eV": 5.18}, "structure": {"cell": {"a": 7.647, "b": 7.13, "c": 8.286, "beta": 107.27}, "sites": [["Sr", "4e", 0.1028, 0.143, 0.3361], ["H", "4e", 0.3039, 0.053, 0.709], ["H", "4e", 0.4913, 0.0817, 0.6688], ["Te", "4e", 0.2909, 0.6801, 0.5076], ["O", "4e", 0.0669, 0.6924, 0.9493], ["O", "4e", 0.2002, 0.0187, 0.8571], ["O", "4e", 0.2801, 0.5806, 0.7135], ["O", "4e", 0.357, 0.0832, 0.616]], "relaxed_in": "r²SCAN+rVV10", "starting_structure": "a calculated one from the Materials Project"}, "ground_state": {"method": "r²SCAN+rVV10", "program": "dft", "energy_above_hull_meV_per_atom": 0, "magnetic_order": "none"}, "notes_on_the_results": {"notes": ["The bands are r²SCAN's, corrected by a fit to HSE06's own levels at 36 k-points. Near the edges the fit misses a point that is left out of it by about 2 meV, on average.", "The bands have a gap of 5.18 eV, against a gap of 4.29 eV in r²SCAN with spin–orbit coupling.", "Within 0.3 eV of their bottom, the conduction bands have minima at Γ (one valley)."]}, "run_times": {"this_property": ["r²SCAN single point (32 atoms, 24 k-points): 17 s on 4 vCPUs (AMD EPYC).", "r²SCAN single point (32 atoms, 90 k-points): 13 s on 16 vCPUs (AMD EPYC).", "r²SCAN single point with band energies (32 atoms, 24 k-points, bands at 73 k-points): 19 s on 16 vCPUs (AMD EPYC).", "r²SCAN single point with band energies (32 atoms, 24 k-points, bands at 5 k-points): 23 s on 4 vCPUs (AMD EPYC).", "r²SCAN+SOC single point with band energies, 4 runs (32 atoms, 24 k-points): from 32 s (bands at 6 k-points) to 1.7 min (bands at 57 k-points) on 16 vCPUs (Intel Xeon), summing to 4.5 min.", "Gaussian-process model of a hybrid's correction to the bands, 3 runs: 1 to 2 s each on 4 vCPUs (AMD EPYC), summing to 4 s.", "HSE06+SOC single point with band energies, 5 runs (32 atoms, 12 k-points, bands at 6 k-points, light settings): 61 s to 2.8 min each on 32 vCPUs, summing to 11 min.", "BoltzTraP2, band interpolation and Boltzmann transport (32 atoms, 17 bands, 119 irreducible k-points): 5 s on 4 vCPUs (AMD EPYC).", "BoltzTraP2, band interpolation and search for valleys (32 atoms, 17 bands, 119 irreducible k-points): 2 s on 4 vCPUs (AMD EPYC).", "Together these used 7.2 vCPU-hours."]}}